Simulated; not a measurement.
{"formula": "Ba2BiSbS5", "space_group": "Cmc2_1", "property": "spontaneous polarisation and its reversal", "method": {"name": "r²SCAN+rVV10, with a search for a non-polar structure from which the Berry phase could be followed, at 0 K", "program": "The DFT code, with our own scripts for that search", "known_error": "In our tests on eight crystals a second program repeated the reference's energy within about 4 meV per atom, but those references all had sound paths to their crystals, and lay less than 200 meV per atom above them."}, "notes": ["The reference was relaxed with its symmetry held, and is given with its own axes, origin and order of sites.", "The search went on to far references, which take a large shear, or a shift of over 1.2 Å for some atom or 0.56 Å as a root mean square.", "Of four far references that were found, DFT was given only the two that a learned potential, PET-OMat, chose after relaxing each itself. No value here is the potential's.", "References were sought only in the crystal's primitive cell. An antipolar order that needs a larger cell wasn't tried, and could lie far lower, even below the crystal.", "The values leave out spin–orbit coupling.", "The remaining notes are on the crystal's structure and ground state.", "Without spin–orbit coupling, the gap in r²SCAN+rVV10 of a compound of Pb, Bi or Po can be far wider than the real one, as it is in PbTe and Bi₂Te₃.", "With spin–orbit coupling a gap in r²SCAN+rVV10 is usually too narrow, so it needn't be nearer the real one than the gap without."], "structure": {"cell": {"a": 4.315, "b": 18.139, "c": 12.828}, "sites": [["Ba", "4a", 0, 0.1047, 0], ["Ba", "4a", 0, 0.1341, 0.3746], ["Bi", "4a", 0, 0.2177, 0.6565], ["Sb", "4a", 0, 0.4589, 0.226], ["S", "4a", 0, 0.0631, 0.6121], ["S", "4a", 0, 0.2763, 0.0161], ["S", "4a", 0, 0.329, 0.3052], ["S", "4a", 0, 0.3643, 0.6854], ["S", "4a", 0, 0.4931, 0.9147]], "relaxed_in": "r²SCAN+rVV10", "starting_structure": "a calculated one from the Alexandria database"}, "values": {"spontaneous_polarisation_μC_per_cm2": null, "switching_barrier_upper_bound_meV_per_atom": null, "polar_well_depth_upper_bound_meV_per_atom": 36.4, "ideal_switching_field_upper_bound_MV_per_cm": null, "reference_energy_above_the_crystal_meV_per_atom": 36.4, "reference_structure": {"space_group": "Cmcm", "cell": {"a": 4.354, "b": 19.52, "c": 11.486}, "sites": [["Ba", "8f", 0, 0.3748, 0.0334], ["Bi", "4c", 0, 0.7275, 0.25], ["Sb", "4c", 0, 0.0078, 0.25], ["S", "4a", 0, 0, 0], ["S", "4c", 0, 0.5793, 0.25], ["S", "4c", 0, 0.8701, 0.25], ["S", "8f", 0, 0.2139, 0.0957]]}}, "ground_state": {"method": "r²SCAN+rVV10", "program": "dft", "energy_above_hull_meV_per_atom": 75, "magnetic_order": "none"}, "notes_on_the_results": {"notes": ["No polarisation or barrier is given. The reference is a non-polar structure halfway to the reversed crystal, but it has no gap, or one under 0.15 eV, in r²SCAN+rVV10 (whose gaps are usually too narrow). Each atom is taken straight to a nearby place of its kind in the reversed copy, so routes on which a group turns far, and most on which layers slide, aren't tried.", "A far one, in space group C2/c, lies 140 meV per atom above the crystal. It gives no polarisation, since it has no gap, or one under 0.15 eV, in r²SCAN+rVV10 (whose gaps are usually too narrow).", "A far one, in space group C2/c, lies 170 meV per atom above the crystal. It gives no polarisation, since it has no gap, or one under 0.15 eV, in r²SCAN+rVV10 (whose gaps are usually too narrow).", "The remaining notes are on the crystal's structure and ground state.", "Spin–orbit coupling takes the ground state's density of states at the Fermi level from 0.00 to 0.03 per eV per atom."]}, "run_times": {"this_property": ["r²SCAN+rVV10 relaxation, 7 runs (18 atoms): from 23 s (40 k-points, 9 steps) to 95 s (192 k-points, 8 steps) on 16 vCPUs (Intel Xeon), summing to 5.3 min.", "r²SCAN+rVV10 single point, 3 runs (18 atoms): from 28 s to 45 s (both of those: 192 k-points) on 16 vCPUs (Intel Xeon), summing to 1.7 min.", "The learned potential PET-OMat, screening of polarisation-switching paths (18 atoms, 4 paths): 30 s on 4 vCPUs (AMD EPYC).", "Together these used 1.9 vCPU-hours."]}}